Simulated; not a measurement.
{"series": "Ions by the loss of X from Sb(O)X2, in the gas", "what_changes": "the ligand X", "about": "These values are gathered from the members' own records, and the series may have further members that aren't given here. A pair of members is compared in the methods that have both. The methods disagree on it if two put it in opposite orders, each by more than any stated margin, and it's otherwise too close to tell if one is within that margin. Signs are counted likewise. A percentage is null where the mean size is within the margin. Agreement between methods doesn't show that they're right.", "quantities": [{"quantity": "the threshold at 0 K of dissociative attachment, with the electron on what is lost, in eV", "methods_and_checks": ["A threshold is the least energy that an electron has to bring for the parts at rest, with no barrier or resonance calculated, and a negative one means that the step gives out energy. Single points in PySCF, in a triple-zeta basis with diffuse functions (quadruple zeta for CCSD(T)), on ωB97X-D3(BJ) structures, with a shared spin–orbit shift and, unless the value is vertical, zero-point energy. A member may never have been made. Each ion has the lowest form that any start reached. Other isomers weren't searched for, and may lie lower. Thresholds of attachment aren't checked against measurements."], "members": [{"member": "e⁻ + SbOF2 → SbOF + F⁻ (X = F)", "ωB97M-V": -0.26, "PBE0-D3(BJ)": -0.17, "r²SCAN-D4": -0.15, "B2GP-PLYP-D3(BJ)": -0.55, "CCSD(T)": -0.44}, {"member": "e⁻ + SbOCl2 → SbOCl + Cl⁻ (X = Cl)", "ωB97M-V": -1.76, "PBE0-D3(BJ)": -1.61, "r²SCAN-D4": -1.68, "B2GP-PLYP-D3(BJ)": -2.02, "CCSD(T)": -1.98}, {"member": "e⁻ + SbOBr2 → SbOBr + Br⁻ (X = Br)", "ωB97M-V": -2.03, "PBE0-D3(BJ)": -1.86, "r²SCAN-D4": -1.94, "B2GP-PLYP-D3(BJ)": -2.26, "CCSD(T)": -2.27}, {"member": "e⁻ + SbO(OH)2 → SbO(OH) + OH⁻ (X = OH, hydroxo)", "ωB97M-V": 0.22, "PBE0-D3(BJ)": 0.34, "r²SCAN-D4": 0.29, "B2GP-PLYP-D3(BJ)": -0.06, "CCSD(T)": -0.01}], "agreement": {"margin": 0.05, "all methods": {"on_each_member's_sign": {"agree": 3, "disagree": 1}, "on_each_pair's_order": {"agree": 6, "disagree": 0}}, "PBE0-D3(BJ) against ωB97M-V": {"on_each_member's_sign": {"agree": 4, "disagree": 0}, "on_each_pair's_order": {"agree": 6, "disagree": 0}, "mean_difference": 0.132, "mean_absolute_difference_as_percent_of_the_mean_size": 12.4, "mean_absolute_difference_in_changes_between_members_as_percent_of_their_mean_size": 3.3}, "r²SCAN-D4 against ωB97M-V": {"on_each_member's_sign": {"agree": 4, "disagree": 0}, "on_each_pair's_order": {"agree": 6, "disagree": 0}, "mean_difference": 0.0875, "mean_absolute_difference_as_percent_of_the_mean_size": 8.2, "mean_absolute_difference_in_changes_between_members_as_percent_of_their_mean_size": 1.6}, "B2GP-PLYP-D3(BJ) against ωB97M-V": {"on_each_member's_sign": {"agree": 3, "disagree": 1}, "on_each_pair's_order": {"agree": 6, "disagree": 0}, "mean_difference": -0.265, "mean_absolute_difference_as_percent_of_the_mean_size": 24.8, "mean_absolute_difference_in_changes_between_members_as_percent_of_their_mean_size": 2.4}, "CCSD(T) against ωB97M-V": {"on_each_member's_sign": {"agree": 3, "disagree": 0, "too_close_to_tell": 1}, "on_each_pair's_order": {"agree": 6, "disagree": 0}, "mean_difference": -0.218, "mean_absolute_difference_as_percent_of_the_mean_size": 20.4, "mean_absolute_difference_in_changes_between_members_as_percent_of_their_mean_size": 2.3}}}, {"quantity": "the threshold at 0 K of dissociative ionisation, in eV", "methods_and_checks": ["A threshold is the least energy that an electron has to bring for the parts at rest, with no barrier or resonance calculated, and a negative one means that the step gives out energy. Single points in PySCF, in a triple-zeta basis with diffuse functions (quadruple zeta for CCSD(T)), on ωB97X-D3(BJ) structures, with a shared spin–orbit shift and, unless the value is vertical, zero-point energy. A member may never have been made. Each ion has the lowest form that any start reached. Other isomers weren't searched for, and may lie lower. The check that follows covers only the members that are marked as within it. On 16 measured thresholds of dissociative ionisation (of halomethanes, three hydrides and three carbonyls), ωB97M-V is off by a mean of 0.25 eV (2.1%), which passes the limit of 3% that was set beforehand, as do its trends."], "members": [{"member": "e⁻ + SbOF2 → SbOF⁺ + F + 2 e⁻ (X = F)", "ωB97M-V": 13.34, "PBE0-D3(BJ)": 13.27, "r²SCAN-D4": 13.41, "B2GP-PLYP-D3(BJ)": 13.29, "CCSD(T)": 13.39}, {"member": "e⁻ + SbOCl2 → SbOCl⁺ + Cl + 2 e⁻ (X = Cl)", "ωB97M-V": 11.71, "PBE0-D3(BJ)": 11.74, "r²SCAN-D4": 11.77, "B2GP-PLYP-D3(BJ)": 11.62, "CCSD(T)": 11.66}, {"member": "e⁻ + SbOBr2 → SbOBr⁺ + Br + 2 e⁻ (X = Br)", "ωB97M-V": 10.92, "PBE0-D3(BJ)": 11.04, "r²SCAN-D4": 11.07, "B2GP-PLYP-D3(BJ)": 10.92, "CCSD(T)": 10.91}, {"member": "e⁻ + SbO(OH)2 → SbO(OH)⁺ + OH + 2 e⁻ (X = OH, hydroxo)", "ωB97M-V": 11.62, "PBE0-D3(BJ)": 11.56, "r²SCAN-D4": 11.59, "B2GP-PLYP-D3(BJ)": 11.57, "CCSD(T)": 11.67}], "agreement": {"margin": 0.05, "all methods": {"on_each_member's_sign": {"agree": 4, "disagree": 0}, "on_each_pair's_order": {"agree": 5, "disagree": 0, "too_close_to_tell": 1}}, "PBE0-D3(BJ) against ωB97M-V": {"on_each_member's_sign": {"agree": 4, "disagree": 0}, "on_each_pair's_order": {"agree": 6, "disagree": 0}, "mean_difference": 0.005, "mean_absolute_difference_as_percent_of_the_mean_size": 0.6, "mean_absolute_difference_in_changes_between_members_as_percent_of_their_mean_size": 9.0}, "r²SCAN-D4 against ωB97M-V": {"on_each_member's_sign": {"agree": 4, "disagree": 0}, "on_each_pair's_order": {"agree": 6, "disagree": 0}, "mean_difference": 0.0625, "mean_absolute_difference_as_percent_of_the_mean_size": 0.7, "mean_absolute_difference_in_changes_between_members_as_percent_of_their_mean_size": 7.5}, "B2GP-PLYP-D3(BJ) against ωB97M-V": {"on_each_member's_sign": {"agree": 4, "disagree": 0}, "on_each_pair's_order": {"agree": 5, "disagree": 0, "too_close_to_tell": 1}, "mean_difference": -0.0475, "mean_absolute_difference_as_percent_of_the_mean_size": 0.4, "mean_absolute_difference_in_changes_between_members_as_percent_of_their_mean_size": 3.7}, "CCSD(T) against ωB97M-V": {"on_each_member's_sign": {"agree": 4, "disagree": 0}, "on_each_pair's_order": {"agree": 5, "disagree": 0, "too_close_to_tell": 1}, "mean_difference": 0.01, "mean_absolute_difference_as_percent_of_the_mean_size": 0.3, "mean_absolute_difference_in_changes_between_members_as_percent_of_their_mean_size": 4.9}}}, {"quantity": "the threshold at 0 K of dissociative attachment, with the electron on what remains, in eV", "methods_and_checks": ["A threshold is the least energy that an electron has to bring for the parts at rest, with no barrier or resonance calculated, and a negative one means that the step gives out energy. Single points in PySCF, in a triple-zeta basis with diffuse functions (quadruple zeta for CCSD(T)), on ωB97X-D3(BJ) structures, with a shared spin–orbit shift and, unless the value is vertical, zero-point energy. A member may never have been made. Each ion has the lowest form that any start reached. Other isomers weren't searched for, and may lie lower. Thresholds of attachment aren't checked against measurements."], "members": [{"member": "e⁻ + SbOF2 → SbOF⁻ + F (X = F)", "ωB97M-V": 1.4, "PBE0-D3(BJ)": 1.33, "r²SCAN-D4": 1.42, "B2GP-PLYP-D3(BJ)": 1.23, "CCSD(T)": 1.33}, {"member": "e⁻ + SbOCl2 → SbOCl⁻ + Cl (X = Cl)", "ωB97M-V": -0.15, "PBE0-D3(BJ)": -0.08, "r²SCAN-D4": -0.1, "B2GP-PLYP-D3(BJ)": -0.37, "CCSD(T)": -0.31}, {"member": "e⁻ + SbOBr2 → SbOBr⁻ + Br (X = Br)", "ωB97M-V": -0.85, "PBE0-D3(BJ)": -0.65, "r²SCAN-D4": -0.66, "B2GP-PLYP-D3(BJ)": -0.96, "CCSD(T)": -0.95}, {"member": "e⁻ + SbO(OH)2 → SbO(OH)⁻ + OH (X = OH, hydroxo)", "ωB97M-V": 0.59, "PBE0-D3(BJ)": 0.55, "r²SCAN-D4": 0.54, "B2GP-PLYP-D3(BJ)": 0.43, "CCSD(T)": 0.5}], "agreement": {"margin": 0.05, "all methods": {"on_each_member's_sign": {"agree": 4, "disagree": 0}, "on_each_pair's_order": {"agree": 6, "disagree": 0}}, "PBE0-D3(BJ) against ωB97M-V": {"on_each_member's_sign": {"agree": 4, "disagree": 0}, "on_each_pair's_order": {"agree": 6, "disagree": 0}, "mean_difference": 0.04, "mean_absolute_difference_as_percent_of_the_mean_size": 12.7, "mean_absolute_difference_in_changes_between_members_as_percent_of_their_mean_size": 12.3}, "r²SCAN-D4 against ωB97M-V": {"on_each_member's_sign": {"agree": 4, "disagree": 0}, "on_each_pair's_order": {"agree": 6, "disagree": 0}, "mean_difference": 0.0525, "mean_absolute_difference_as_percent_of_the_mean_size": 10.4, "mean_absolute_difference_in_changes_between_members_as_percent_of_their_mean_size": 10.0}, "B2GP-PLYP-D3(BJ) against ωB97M-V": {"on_each_member's_sign": {"agree": 4, "disagree": 0}, "on_each_pair's_order": {"agree": 6, "disagree": 0}, "mean_difference": -0.165, "mean_absolute_difference_as_percent_of_the_mean_size": 22.1, "mean_absolute_difference_in_changes_between_members_as_percent_of_their_mean_size": 4.5}, "CCSD(T) against ωB97M-V": {"on_each_member's_sign": {"agree": 4, "disagree": 0}, "on_each_pair's_order": {"agree": 6, "disagree": 0}, "mean_difference": -0.105, "mean_absolute_difference_as_percent_of_the_mean_size": 14.0, "mean_absolute_difference_in_changes_between_members_as_percent_of_their_mean_size": 3.7}}}]}